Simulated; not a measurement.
{"property": "hyperfine couplings of a paramagnetic defect, as ESR and ENDOR would see them", "host": "rock-salt MgO", "formula": "MgO", "defect": "Ag on a site of Mg", "symbol": "Ag_Mg", "charge": 2, "spin_S": "1/2", "method": "Every coupling is calculated by DFT, and not measured, in the plane-wave PAW program VASP 6.6.1 (a patched build), with the tensors as in Szász, Hornos, Marsman and Gali (Phys. Rev. B 88, 075202). Each is under its method's name: the screened hybrid HSE06; DD-PBE0, an unscreened hybrid with a share of 1/ε∞ = 0.333 of exact exchange (with ε∞ from r²SCAN in our DFT code); the meta-GGA r²SCAN; or the GGA PBEsol. With less exact exchange a trapped carrier tends to spread further. The cell has 160 sites, on r²SCAN's lattice from our DFT code, with the Γ point alone, a cutoff of 405 eV and the PAW files Ag_sv_GW, Mg_pv and O. The starting structure and the spin came from an earlier search over sites, shapes and spins, in r²SCAN and HSE06 in our DFT code. HSE06 relaxed it at that spin, aiming at forces under 0.05 eV/Å. Each method was then made self-consistent at that one structure and spin, from HSE06's orbitals. The contact term includes VASP's perturbative term for the core's polarisation at Ag and O, which VASP finds with a GGA's potential in every method. It leaves out the frozen core's polarisation at Mg. The calculation is scalar-relativistic, with no spin–orbit coupling, and so has no g shift and no orbital term. It has no vibrations either. Nuclear spins, moments and abundances are from EasySpin's table, after Stone (IAEA INDC(NDS)-0658 and 0650).", "lab_check": "For transition-metal guests' own nuclei, the method missed its check against 28 measured couplings: HSE06's median error in a coupling's size was 39%, with 8 within 30%. DD-PBE0's was 39%, r²SCAN's 51% and PBEsol's 48%. Even the 16 d³ and d⁵ ions of V to Fe, which have little orbital moment, were all too small in size in HSE06, by 30 to 57%. The 5 d⁷ and d⁸ ions of Co, Ni and Cu, whose orbital term is left out, were all too large, by 15 to 216%. For nuclei other than transition-metal guests' own, the method passed its check against 73 measured couplings of 45 centres: HSE06's median error in a coupling's size was 7%, with 65 within 30%. DD-PBE0's was 7%, r²SCAN's 10% and PBEsol's 19%. HSE06's median error in 16 measured quadrupole couplings' sizes was 8%, and 58 of 71 centres had the point group of their source's model. Signs weren't checked, and many of the measured values were read from abstracts or from others' tables. Another 8 measured centres have no finished calculation.", "known_error": "In tests in HSE06 on a few centres, the largest coupling of the atom with the most spin changed by up to 7% in a cell twice as large (5 centres, in SiC, AlN, Si₃N₄ and HfO₂), by up to 3% with a higher cutoff and finer grids (9 centres), and by under 1% when relaxed further (10). In the first two of those tests, weaker couplings changed by up to 11% and 6%. All of those were at the Γ point. For five more centres in smaller cells of InGaZnO₄, In₂O₃ and ZnO, three of them at a mean-value point, the higher cutoff and finer grids changed none by over 4%. In narrower gaps the spin reaches further, and the errors are larger: for Se⁺ in Si, in PBEsol, 512 sites on a mesh changed the nearest Si's coupling by about 20%, and a weaker one by over a factor of two. Each PAW file was tested on a few small radicals or free ions, against all-electron X2C in PySCF in the same functional, with the coupling's operator by our own code. Each isotope below has VASP's error in a for the worst test with s-like spin, and for the worst with pure p or d spin, whose a comes from polarisation alone, where there was such a test. Those errors are percentages of the all-electron HSE06 value, and a positive one lies on the side away from zero. With p or d spin, much of r²SCAN's and PBEsol's difference from HSE06 in a is this error in the core's treatment, so b and the atoms' spins compare the functionals more fairly. The field gradients weren't tested in that way. Quadrupole couplings of B, Zn, Ga, Ge and In may be somewhat off. Searching 47 defects again, with three times the random moves, found a state that was over 0.1 eV lower at 5 of their 154 stable charges (3%), all in oxides.", "definitions": "Couplings are for H = S·A·I, with the state's whole spin S, and include the sign of the isotope's magnetic moment. The isotropic part a is the contact term. The axial part b is half of the dipolar principal value of largest size, so an axial tensor has a + 2b along its axis and a − b across it. At g = 2, 28.0 MHz splits a line by 1 mT. Vzz is the electric field gradient's principal value of largest size, and η is |Vxx − Vyy|/|Vzz|. In the methods other than HSE06, b and Vzz are from the principal values whose axes lie nearest to HSE06's. An atom's spin is the net spin, in electrons, of all the space that is nearer to it than to any other atom, so a vacancy's is shared among its neighbours. The parts by angular momentum are those within its PAW sphere, which misses much of a diffuse orbital and can take in some of a neighbour's. Places are in Å from the defect's middle. They and the axes are in the Cartesian frame of the primitive cell below. A small v is a vacancy.", "notes": ["Spin lies in the d shell of Ag. Except in high-spin d⁵ and octahedral d³, the missing orbital term can change its couplings by up to a factor of three, or even their sign."], "structure_in_HSE06": {"in_words": "One Ag lies on a 6-fold site of Mg, with 6 O at 2.02 to 2.17 Å.", "atoms_as_element_x_y_z_spin": ["Ag 0.00 0.00 0.00 0.31", "O 0.00 2.02 0.00 0.04", "O 0.00 -2.02 0.00 0.04", "O 2.02 0.00 0.00 0.04", "O -2.02 0.00 0.00 0.04", "O 0.00 0.00 -2.17 0.24", "O 0.00 0.00 2.17 0.24"]}, "spin_on_all_atoms_by_element": {"HSE06": {"Ag": 0.31, "Mg": 0.0, "O": 0.69}, "DD-PBE0": {"Ag": 0.32, "Mg": 0.0, "O": 0.69}, "r²SCAN": {"Ag": 0.32, "Mg": 0.01, "O": 0.67}, "PBEsol": {"Ag": 0.3, "Mg": 0.01, "O": 0.68}}, "isotopes": {"¹⁰⁷Ag": {"I": "1/2", "γ/2π_MHz/T": -1.731, "natural_abundance_percent": 51.839, "tests_on_radicals": {"with pure d spin": {"all_electron_a_in_HSE06_MHz": 108, "VASP's_error_percent": {"HSE06": 2}}, "with s-like spin": {"all_electron_a_in_HSE06_MHz": -1759, "VASP's_error_percent": {"HSE06": 1, "r²SCAN": 1, "PBEsol": 0}}, "VASP's_error_in_b_in_HSE06_percent": 1}}, "¹⁷O": {"I": "5/2", "γ/2π_MHz/T": -5.774, "Q_barn": -0.0256, "natural_abundance_percent": 0.038, "tests_on_radicals": {"with s-like spin": {"all_electron_a_in_HSE06_MHz": -275, "VASP's_error_percent": {"HSE06": 3, "r²SCAN": 15, "PBEsol": 6}}, "with pure p spin": {"all_electron_a_in_HSE06_MHz": -58.8, "VASP's_error_percent": {"HSE06": 5, "r²SCAN": 69, "PBEsol": 19}}, "VASP's_error_in_b_in_HSE06_percent": 2}}, "²⁵Mg": {"I": "5/2", "γ/2π_MHz/T": -2.608, "Q_barn": 0.199, "natural_abundance_percent": 10.0, "tests_on_radicals": {"with s-like spin": {"all_electron_a_in_HSE06_MHz": -177, "VASP's_error_percent": {"HSE06": 0, "r²SCAN": -6, "PBEsol": 0}}, "VASP's_error_in_b_in_HSE06_percent": 1}}}, "about_the_shells": "No symmetry was imposed on the runs. The approximate point group has those of the crystal's operations that keep the nearby atoms within 0.07 Å (0.2 Å in a flexible network, if its bonds match), and the main spins and their couplings within 15%, in HSE06 or on a mesh if one was run. Spins and tensors are averaged over it, since the supercell and its k-point often have less symmetry than the defect. Where they split like nuclei by more than that, the group found is too low. A shell is the nuclei of one element that lie about as far from the defect's middle and whose principal values match within about 5% of the largest, by symmetry or by chance. Its values are their mean, and its place, neighbours and axis are those of one of them. Only the defect's own atoms, those with the most spin and the most strongly coupled are given, and none that lies nearly as close to the defect's image in the next cell. The values are for one frozen structure, whose spin can be gathered on fewer atoms than ESR finds. A real centre that hops or tunnels between like distortions shows their average, and one on another of the host's sites may differ.", "approximate_point_group": "D4h", "shells": [{"nucleus": "¹⁰⁷Ag", "count": 1, "role": "the defect's own and the one with the most spin in HSE06", "place_Å": "0.00 0.00 0.00", "neighbours": "6 O at 2.02 to 2.17 Å", "spin_on_each_atom": {"HSE06": 0.312, "DD-PBE0": 0.315, "r²SCAN": 0.32, "PBEsol": 0.305}, "spin_in_its_sphere_in_HSE06": {"s": -0.004, "p": -0.007, "d": 0.336, "f": -0.001}, "isotropic_a_MHz": {"HSE06": 79.4, "DD-PBE0": 92.6, "r²SCAN": 64.4, "PBEsol": 35.5}, "core's_part_of_a_in_HSE06_MHz": 14.8, "axial_b_MHz": {"HSE06": -22.8, "DD-PBE0": -23.3, "r²SCAN": -21.1, "PBEsol": -21.5}, "principal_values_in_HSE06_MHz": [102, 102, 33.8], "axis_of_b_in_HSE06": "0.00 0.00 1.00"}, {"nucleus": "¹⁷O", "count": 2, "place_Å": "0.00 0.00 -2.17", "from_the_nearest_atom_with_the_most_spin_Å": 2.17, "neighbours": "5 Mg at 2.11 to 2.13 Å and 1 Ag at 2.17 Å", "spin_on_each_atom": {"HSE06": 0.245, "DD-PBE0": 0.249, "r²SCAN": 0.235, "PBEsol": 0.225}, "spin_in_its_sphere_in_HSE06": {"s": 0.008, "p": 0.214}, "isotropic_a_MHz": {"HSE06": -53.7, "DD-PBE0": -58.5, "r²SCAN": -63.9, "PBEsol": -42.0}, "core's_part_of_a_in_HSE06_MHz": 34.6, "axial_b_MHz": {"HSE06": -41.1, "DD-PBE0": -42.3, "r²SCAN": -39.1, "PBEsol": -36.0}, "principal_values_in_HSE06_MHz": [-136, -12.6, -12.6], "axis_of_b_in_HSE06": "0.00 0.00 1.00", "quadrupole_coupling_eQVzz/h_MHz": {"HSE06": -5.37, "DD-PBE0": -5.51, "r²SCAN": -5.0, "PBEsol": -4.81}, "η_in_HSE06": 0.0}, {"nucleus": "¹⁷O", "count": 4, "place_Å": "2.02 0.00 0.00", "from_the_nearest_atom_with_the_most_spin_Å": 2.02, "neighbours": "1 Ag at 2.02 Å and 5 Mg at 2.15 to 2.27 Å", "spin_on_each_atom": {"HSE06": 0.037, "DD-PBE0": 0.037, "r²SCAN": 0.035, "PBEsol": 0.036}, "spin_in_its_sphere_in_HSE06": {"s": 0.001, "p": 0.033}, "isotropic_a_MHz": {"HSE06": -9.37, "DD-PBE0": -9.61, "r²SCAN": -12.6, "PBEsol": -9.03}, "core's_part_of_a_in_HSE06_MHz": 5.34, "axial_b_MHz": {"HSE06": -7.11, "DD-PBE0": -7.27, "r²SCAN": -6.75, "PBEsol": -6.46}, "principal_values_in_HSE06_MHz": [-23.6, -2.36, -2.17], "axis_of_b_in_HSE06": "1.00 0.00 0.00", "quadrupole_coupling_eQVzz/h_MHz": {"HSE06": -8.7, "DD-PBE0": -8.86, "r²SCAN": -8.28, "PBEsol": -7.96}, "η_in_HSE06": 0.01}, {"nucleus": "²⁵Mg", "count": 2, "place_Å": "0.00 0.00 -4.28", "from_the_nearest_atom_with_the_most_spin_Å": 4.28, "neighbours": "6 O at 2.04 to 2.11 Å", "spin_on_each_atom": {"HSE06": 0.008, "DD-PBE0": 0.008, "r²SCAN": 0.009, "PBEsol": 0.009}, "spin_in_its_sphere_in_HSE06": {"p": 0.002, "d": 0.002}, "isotropic_a_MHz": {"HSE06": -1.01, "DD-PBE0": -0.92, "r²SCAN": -1.31, "PBEsol": -1.7}, "axial_b_MHz": {"HSE06": -0.57, "DD-PBE0": -0.57, "r²SCAN": -0.59, "PBEsol": -0.53}, "principal_values_in_HSE06_MHz": [-2.15, -0.44, -0.44], "axis_of_b_in_HSE06": "0.00 0.00 1.00", "quadrupole_coupling_eQVzz/h_MHz": {"HSE06": 0.49, "DD-PBE0": 0.57, "r²SCAN": 0.24, "PBEsol": 0.2}}, {"nucleus": "²⁵Mg", "count": 8, "place_Å": "2.13 0.00 -2.16", "from_the_nearest_atom_with_the_most_spin_Å": 3.03, "neighbours": "6 O at 2.05 to 2.17 Å", "spin_on_each_atom": {"HSE06": -0.002, "DD-PBE0": -0.003, "r²SCAN": -0.002, "PBEsol": -0.002}, "isotropic_a_MHz": {"HSE06": 0.74, "DD-PBE0": 0.77, "r²SCAN": 0.72, "PBEsol": 0.71}, "axial_b_MHz": {"HSE06": -0.09, "DD-PBE0": -0.09, "r²SCAN": -0.09, "PBEsol": -0.09}, "principal_values_in_HSE06_MHz": [0.89, 0.78, 0.56], "axis_of_b_in_HSE06": "0.92 0.00 -0.40", "quadrupole_coupling_eQVzz/h_MHz": {"HSE06": -2.11, "DD-PBE0": -2.14, "r²SCAN": -2.06, "PBEsol": -1.89}, "η_in_HSE06": 0.99}], "agreement_between_methods": {"about": "Each is against HSE06. The overlap is 1 − Σ|s − s′|/Σ(|s| + |s′|) over all atoms, and is 1 where their spins are the same. The counts and the mean are over the shells above that have a principal value of 5 MHz or more in HSE06, and the mean is of the changes' sizes, in the principal value whose axis lies nearest to that of HSE06's largest.", "DD-PBE0": {"overlap_of_the_atoms'_spins": 0.99, "shells_with_the_same_sign_of_a": "3 of 3", "same_strongest_shell": true, "mean_change_in_the_largest_principal_value_percent": 7}, "r²SCAN": {"overlap_of_the_atoms'_spins": 0.97, "shells_with_the_same_sign_of_a": "3 of 3", "same_strongest_shell": true, "mean_change_in_the_largest_principal_value_percent": 10}, "PBEsol": {"overlap_of_the_atoms'_spins": 0.95, "shells_with_the_same_sign_of_a": "3 of 3", "same_strongest_shell": true, "mean_change_in_the_largest_principal_value_percent": 22}}, "host_crystal": {"space_group": "Fm-3m", "primitive_cell_Å": ["2.1019 -2.1019 0.0000", "-2.1019 0.0000 -2.1019", "2.1019 2.1019 0.0000"], "supercell_matrix": [[1, 4, 5], [-1, -2, 3], [3, -2, -1]], "nearest_image_Å": 12.6}, "run_times": ["a rough start in PBEsol or PBEsol+U, an HSE06 relaxation, and the couplings in HSE06 and then in the three other methods, in VASP (160 atoms): 3,597 s on 16 vCPUs (Intel Xeon)."]}